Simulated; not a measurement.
{"series": "Core levels after adsorption of AlMe3 on α-Al₂O₃(0001)", "what_changes": "how the surface is ended", "about": "These values are gathered from the members' own records, and the series may have further members that aren't given here. A pair of members is compared in the methods that have both. The methods disagree on it if two put it in opposite orders, each by more than any stated margin, and it's otherwise too close to tell if one is within that margin. Signs are counted likewise. A percentage is null where the mean size is within the margin. Agreement between methods doesn't show that they're right.", "quantities": [{"quantity": "Al 2p3/2 binding energy from the clean face's vacuum level, in eV", "methods_and_checks": ["Plane-wave PAW DFT in VASP 6.6.1, as the difference of total energies with and without a core hole, corrected on a surface for the hole's periodic images. Each functional takes the same structure, which r²SCAN+rVV10 in our DFT code relaxed, mostly from a learned potential's proposal. Each element's binding energies are tied to one measured line, so the functionals' agreement on their size shows little, and it's their changes between members that test them. The runs have a frozen core, and on our test molecules r²SCAN's 2p shifts of Al, Si, P and S were on average 6 to 7% larger than all-electron PySCF's, by up to 0.6 eV, and some metals' were off by as large a share or more. A small shift whose initial- and final-state parts nearly cancel can be off by a larger one. A member with unlike atoms of an element gives the sort that its note names. Unless the quantity names an element, that atom can be of another element from one member to the next, as the one that binds comes first. Outside metals each face has its own zero, its vacuum level, so a change of binding energy between faces includes that of their potentials, and spectra wouldn't show it as it stands. Members can differ in their site and coverage, and their own records have the known errors."], "members": [{"member": "bare α-Al₂O₃(0001)", "note": "2p3/2 of Al in AlMe3, bonded to 3 C, and to 3 O of the surface; its sort is unchecked against measurements", "r²SCAN": 79.88, "HSE06": 79.82, "PBEsol": 79.63}, {"member": "hydroxylated α-Al₂O₃(0001), with 15.3 bridging OH per nm²", "note": "2p3/2 of Al in AlMe3, bonded to 3 C, and to O of the surface; its sort is unchecked against measurements", "r²SCAN": 76.88, "HSE06": 76.8, "PBEsol": 76.8}], "agreement": {"margin": 0.1, "all methods": {"on_each_member's_sign": {"agree": 2, "disagree": 0}, "on_each_pair's_order": {"agree": 1, "disagree": 0}}, "HSE06 against r²SCAN": {"on_each_member's_sign": {"agree": 2, "disagree": 0}, "on_each_pair's_order": {"agree": 1, "disagree": 0}, "mean_difference": -0.07, "mean_absolute_difference_as_percent_of_the_mean_size": 0.1, "mean_absolute_difference_in_changes_between_members_as_percent_of_their_mean_size": 0.7}, "PBEsol against r²SCAN": {"on_each_member's_sign": {"agree": 2, "disagree": 0}, "on_each_pair's_order": {"agree": 1, "disagree": 0}, "mean_difference": -0.165, "mean_absolute_difference_as_percent_of_the_mean_size": 0.2, "mean_absolute_difference_in_changes_between_members_as_percent_of_their_mean_size": 5.7}}}, {"quantity": "shift from free AlMe3's Al bonded to 3 C, in eV", "methods_and_checks": ["Plane-wave PAW DFT in VASP 6.6.1, as the difference of total energies with and without a core hole, corrected on a surface for the hole's periodic images. Each functional takes the same structure, which r²SCAN+rVV10 in our DFT code relaxed, mostly from a learned potential's proposal. Each element's binding energies are tied to one measured line, so the functionals' agreement on their size shows little, and it's their changes between members that test them. The runs have a frozen core, and on our test molecules r²SCAN's 2p shifts of Al, Si, P and S were on average 6 to 7% larger than all-electron PySCF's, by up to 0.6 eV, and some metals' were off by as large a share or more. A small shift whose initial- and final-state parts nearly cancel can be off by a larger one. A member with unlike atoms of an element gives the sort that its note names. Unless the quantity names an element, that atom can be of another element from one member to the next, as the one that binds comes first. Outside metals each face has its own zero, its vacuum level, so a change of binding energy between faces includes that of their potentials, and spectra wouldn't show it as it stands. Members can differ in their site and coverage, and their own records have the known errors."], "members": [{"member": "bare α-Al₂O₃(0001)", "note": "2p3/2 of Al in AlMe3, bonded to 3 C, and to 3 O of the surface; counted from free AlMe3's Al bonded to 3 C; its sort is unchecked against measurements", "r²SCAN": 0.54, "HSE06": 0.52, "PBEsol": 0.31}, {"member": "hydroxylated α-Al₂O₃(0001), with 15.3 bridging OH per nm²", "note": "2p3/2 of Al in AlMe3, bonded to 3 C, and to O of the surface; counted from free AlMe3's Al bonded to 3 C; its sort is unchecked against measurements", "r²SCAN": -2.46, "HSE06": -2.51, "PBEsol": -2.51}], "agreement": {"margin": 0.1, "all methods": {"on_each_member's_sign": {"agree": 2, "disagree": 0}, "on_each_pair's_order": {"agree": 1, "disagree": 0}}, "HSE06 against r²SCAN": {"on_each_member's_sign": {"agree": 2, "disagree": 0}, "on_each_pair's_order": {"agree": 1, "disagree": 0}, "mean_difference": -0.035, "mean_absolute_difference_as_percent_of_the_mean_size": 2.3, "mean_absolute_difference_in_changes_between_members_as_percent_of_their_mean_size": 1.0}, "PBEsol against r²SCAN": {"on_each_member's_sign": {"agree": 2, "disagree": 0}, "on_each_pair's_order": {"agree": 1, "disagree": 0}, "mean_difference": -0.14, "mean_absolute_difference_as_percent_of_the_mean_size": 9.3, "mean_absolute_difference_in_changes_between_members_as_percent_of_their_mean_size": 6.0}}}, {"quantity": "C 1s binding energy from the clean face's vacuum level, in eV", "methods_and_checks": ["Plane-wave PAW DFT in VASP 6.6.1, as the difference of total energies with and without a core hole, corrected on a surface for the hole's periodic images. Each functional takes the same structure, which r²SCAN+rVV10 in our DFT code relaxed, mostly from a learned potential's proposal. Each element's binding energies are tied to one measured line, so the functionals' agreement on their size shows little, and it's their changes between members that test them. The runs have a frozen core, and on our test molecules r²SCAN's 2p shifts of Al, Si, P and S were on average 6 to 7% larger than all-electron PySCF's, by up to 0.6 eV, and some metals' were off by as large a share or more. A small shift whose initial- and final-state parts nearly cancel can be off by a larger one. A member with unlike atoms of an element gives the sort that its note names. Unless the quantity names an element, that atom can be of another element from one member to the next, as the one that binds comes first. Outside metals each face has its own zero, its vacuum level, so a change of binding energy between faces includes that of their potentials, and spectra wouldn't show it as it stands. Members can differ in their site and coverage, and their own records have the known errors."], "members": [{"member": "bare α-Al₂O₃(0001)", "note": "1s of C in AlMe3, bonded to 3 H and Al, and to Al of the surface; its sort is unchecked against measurements", "r²SCAN": 289.58, "HSE06": 289.6, "PBEsol": 289.66}, {"member": "hydroxylated α-Al₂O₃(0001), with 15.3 bridging OH per nm²", "note": "1s of C in AlMe3, bonded to 3 H and Al; its sort is unchecked against measurements", "r²SCAN": 287.64, "HSE06": 287.64, "PBEsol": 287.74}], "agreement": {"margin": 0.1, "all methods": {"on_each_member's_sign": {"agree": 2, "disagree": 0}, "on_each_pair's_order": {"agree": 1, "disagree": 0}}, "HSE06 against r²SCAN": {"on_each_member's_sign": {"agree": 2, "disagree": 0}, "on_each_pair's_order": {"agree": 1, "disagree": 0}, "mean_difference": 0.01, "mean_absolute_difference_as_percent_of_the_mean_size": 0.0, "mean_absolute_difference_in_changes_between_members_as_percent_of_their_mean_size": 1.0}, "PBEsol against r²SCAN": {"on_each_member's_sign": {"agree": 2, "disagree": 0}, "on_each_pair's_order": {"agree": 1, "disagree": 0}, "mean_difference": 0.09, "mean_absolute_difference_as_percent_of_the_mean_size": 0.0, "mean_absolute_difference_in_changes_between_members_as_percent_of_their_mean_size": 1.0}}}, {"quantity": "shift from free AlMe3's C bonded to 3 H and Al, in eV", "methods_and_checks": ["Plane-wave PAW DFT in VASP 6.6.1, as the difference of total energies with and without a core hole, corrected on a surface for the hole's periodic images. Each functional takes the same structure, which r²SCAN+rVV10 in our DFT code relaxed, mostly from a learned potential's proposal. Each element's binding energies are tied to one measured line, so the functionals' agreement on their size shows little, and it's their changes between members that test them. The runs have a frozen core, and on our test molecules r²SCAN's 2p shifts of Al, Si, P and S were on average 6 to 7% larger than all-electron PySCF's, by up to 0.6 eV, and some metals' were off by as large a share or more. A small shift whose initial- and final-state parts nearly cancel can be off by a larger one. A member with unlike atoms of an element gives the sort that its note names. Unless the quantity names an element, that atom can be of another element from one member to the next, as the one that binds comes first. Outside metals each face has its own zero, its vacuum level, so a change of binding energy between faces includes that of their potentials, and spectra wouldn't show it as it stands. Members can differ in their site and coverage, and their own records have the known errors."], "members": [{"member": "bare α-Al₂O₃(0001)", "note": "1s of C in AlMe3, bonded to 3 H and Al, and to Al of the surface; counted from free AlMe3's C bonded to 3 H and Al; its sort is unchecked against measurements", "r²SCAN": 0.13, "HSE06": 0.12, "PBEsol": 0.12}, {"member": "hydroxylated α-Al₂O₃(0001), with 15.3 bridging OH per nm²", "note": "1s of C in AlMe3, bonded to 3 H and Al; counted from free AlMe3's C bonded to 3 H and Al; its sort is unchecked against measurements", "r²SCAN": -1.82, "HSE06": -1.84, "PBEsol": -1.81}], "agreement": {"margin": 0.1, "all methods": {"on_each_member's_sign": {"agree": 2, "disagree": 0}, "on_each_pair's_order": {"agree": 1, "disagree": 0}}, "HSE06 against r²SCAN": {"on_each_member's_sign": {"agree": 2, "disagree": 0}, "on_each_pair's_order": {"agree": 1, "disagree": 0}, "mean_difference": -0.015, "mean_absolute_difference_as_percent_of_the_mean_size": 1.5, "mean_absolute_difference_in_changes_between_members_as_percent_of_their_mean_size": 0.5}, "PBEsol against r²SCAN": {"on_each_member's_sign": {"agree": 2, "disagree": 0}, "on_each_pair's_order": {"agree": 1, "disagree": 0}, "mean_difference": 0.0, "mean_absolute_difference_as_percent_of_the_mean_size": 1.0, "mean_absolute_difference_in_changes_between_members_as_percent_of_their_mean_size": 1.0}}}, {"quantity": "shift from the substrate's own line, of a surface atom that the species has changed, in eV", "methods_and_checks": ["Plane-wave PAW DFT in VASP 6.6.1, as the difference of total energies with and without a core hole, corrected on a surface for the hole's periodic images. Each functional takes the same structure, which r²SCAN+rVV10 in our DFT code relaxed, mostly from a learned potential's proposal. Each element's binding energies are tied to one measured line, so the functionals' agreement on their size shows little, and it's their changes between members that test them. The runs have a frozen core, and on our test molecules r²SCAN's 2p shifts of Al, Si, P and S were on average 6 to 7% larger than all-electron PySCF's, by up to 0.6 eV, and some metals' were off by as large a share or more. A small shift whose initial- and final-state parts nearly cancel can be off by a larger one. A member with unlike atoms of an element gives the sort that its note names. Unless the quantity names an element, that atom can be of another element from one member to the next, as the one that binds comes first. Outside metals each face has its own zero, its vacuum level, so a change of binding energy between faces includes that of their potentials, and spectra wouldn't show it as it stands. Members can differ in their site and coverage, and their own records have the known errors."], "members": [{"member": "bare α-Al₂O₃(0001)", "note": "1s of surface O bonded to 3 Al, and to Al of the species; its sort is unchecked against measurements", "r²SCAN": 0.91, "HSE06": 0.92, "PBEsol": 0.88}, {"member": "hydroxylated α-Al₂O₃(0001), with 15.3 bridging OH per nm²", "note": "1s of surface O bonded to H and 2 Al, and to Al of the species; its sort is unchecked against measurements", "r²SCAN": 2.17, "HSE06": 2.17, "PBEsol": 2.0}], "agreement": {"margin": 0.1, "all methods": {"on_each_member's_sign": {"agree": 2, "disagree": 0}, "on_each_pair's_order": {"agree": 1, "disagree": 0}}, "HSE06 against r²SCAN": {"on_each_member's_sign": {"agree": 2, "disagree": 0}, "on_each_pair's_order": {"agree": 1, "disagree": 0}, "mean_difference": 0.005, "mean_absolute_difference_as_percent_of_the_mean_size": 0.3, "mean_absolute_difference_in_changes_between_members_as_percent_of_their_mean_size": 0.8}, "PBEsol against r²SCAN": {"on_each_member's_sign": {"agree": 2, "disagree": 0}, "on_each_pair's_order": {"agree": 1, "disagree": 0}, "mean_difference": -0.1, "mean_absolute_difference_as_percent_of_the_mean_size": 6.5, "mean_absolute_difference_in_changes_between_members_as_percent_of_their_mean_size": 11.1}}}]}